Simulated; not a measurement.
{"material": "amorphous Ta₀.₆Hf₀.₄O₂.₃ on GaN", "family": "amorphous insulators on GaN and silicon carbide", "design": {"channel": "GaN", "host": "Ta", "guest": "Hf", "share": 0.4, "nitrogen": 0}, "what": "one periodic stack of amorphous Ta₀.₆Hf₀.₄O₂.₃ and GaN(0001), with two interfaces", "formula": "Ga120Hf12Ta18H18N120O78", "method": "Quenched from the melt with the learned potential PET-MAD, and partly relaxed in r²SCAN with the channel's inner planes held. The barriers use this stack's line-up, HSE06 edges for the channel, and dielectric-dependent PBE0 edges for the vibrating glass. The channel is two mirrored halves, whose backs are capped with hydrogen and face each other across a gap.", "check_against_measurements": {"summary": "Barriers for holes were compared with 18 photoemission values from three groups, mostly of simple oxides on GaN. A change of insulator within one group's values was 0.63 eV off, against 1.03 eV for predicting no change, but among the metal oxides alone it was hardly better than predicting no change. Barriers for electrons failed the same check (1.6 eV off, no better than no change), and oxynitrides, the interface's own dipole and the other properties are unchecked.", "properties": {"barrier for holes": {"bar": "missed, with an error in a change of 0.63 eV, where 0.5 was allowed and predicting no change gives 1.03", "least_change_taken_as_resolved": "0.65 eV"}}, "failed": {"barrier for electrons": "an error in a change of 1.63 eV, against a bar of 0.50 and 1.60 for predicting no change"}}, "known_limit": "Against 12 measured cases on GaN and SiC, ten of this method's conduction edges were within about 0.8 eV, as often high as low. MgO's was about 3 eV too low, and that of an oxide of Al and Ti 1.5 eV too high. So a change in the barrier for electrons between insulators was no better than predicting none.", "caveats": ["By our own rule, a cell is partly crystallised if its cations' strongest Bragg peak is over half a perfect crystal's. Glassy ones have 0.15 to 0.4 of it, and some lie between.", "The hybrid's gaps of these glasses can miss those of real films by about 2 eV either way. Silica's is 9.9 eV against a measured 8.9 (Afanas'ev and Stesmans, 2000), and MgO's barriers on GaN are 2.3 eV for holes and 0.1 for electrons, against a measured 1.2 and 2.8 (Supardan and colleagues, 2019)."], "against_photoemission": "This very pair wasn't compared. In the check's Ta₂O₅ on GaN, the insulator's conduction edge over the channel's valence edge is 0.78 eV above one group's measured value, and the barrier for holes is 0.44 eV above one group's measured value. This design may miss by another amount.", "quench_ps": 13.8, "partly_crystallised": false, "strongest_bragg_peak_of_the_cations": 0.295, "barriers_ev": {"electrons": 1.377, "holes": 1.109}, "r2scan_gap_at_one_k_point_ev": 2.249, "largest_force_left_ev_angstrom": 0.062, "structure_from_learned_potential": {"lattice_angstrom": [[9.567, 5.524, 0.0], [-9.567, 5.524, 0.0], [0.0, 0.0, 45.555]], "sites_fractional": [["Ga", 0.0019, 0.503, 0.6137], ["Ga", 0.1706, 0.8357, 0.6149], ["Ga", 0.0013, 0.0007, 0.6133], ["Ga", 0.1594, 0.3328, 0.6196], ["Ga", 0.3321, 0.6638, 0.6145], ["Ga", 0.3327, 0.1653, 0.6171], ["Ga", 0.4983, 0.5001, 0.6158], ["Ga", 0.6685, 0.831, 0.6146], ["Ga", 0.5007, 0.0013, 0.6145], ["Ga", 0.6677, 0.3306, 0.6144], ["Ga", 0.8302, 0.6645, 0.6143], ["Ga", 0.8321, 0.1628, 0.6147], ["N", 0.1688, 0.6693, 0.6004], ["N", 0.3342, 0.0019, 0.601], ["N", 0.1689, 0.1712, 0.603], ["N", 0.3285, 0.4944, 0.6026], ["N", 0.5008, 0.8323, 0.6025], ["N", 0.4995, 0.3325, 0.6031], ["N", 0.664, 0.6644, 0.6005], ["N", 0.8327, 0.9977, 0.6003], ["N", 0.6674, 0.1651, 0.6005], ["N", 0.8326, 0.4989, 0.6007], ["N", 0.001, 0.8317, 0.6021], ["N", 0.9968, 0.3326, 0.6019], ["Ga", 0.1672, 0.6673, 0.5582], ["Ga", 0.3335, 0.0005, 0.5586], ["Ga", 0.1678, 0.1686, 0.5596], ["Ga", 0.3321, 0.4982, 0.5595], ["Ga", 0.5003, 0.8333, 0.559], ["Ga", 0.4997, 0.333, 0.5594], ["Ga", 0.6661, 0.6662, 0.5583], ["Ga", 0.8329, 0.9998, 0.5581], ["Ga", 0.6672, 0.1667, 0.5583], ["Ga", 0.8333, 0.4997, 0.5584], ["Ga", 0.0003, 0.8327, 0.5588], ["Ga", 0.0001, 0.3331, 0.559], ["N", 0.0, 0.5, 0.5448], ["N", 0.1667, 0.8333, 0.5448], ["N", 0.0, 0.0, 0.5448], ["N", 0.1667, 0.3333, 0.5448], ["N", 0.3333, 0.6667, 0.5448], ["N", 0.3333, 0.1667, 0.5448], ["N", 0.5, 0.5, 0.5448], ["N", 0.6667, 0.8333, 0.5448], ["N", 0.5, 0.0, 0.5448], ["N", 0.6667, 0.3333, 0.5448], ["N", 0.8333, 0.6667, 0.5448], ["N", 0.8333, 0.1667, 0.5448], ["Ga", 0.0, 0.5, 0.5019], ["Ga", 0.1667, 0.8333, 0.5019], ["Ga", 0.0, 0.0, 0.5019], ["Ga", 0.1667, 0.3333, 0.5019], ["Ga", 0.3333, 0.6667, 0.5019], ["Ga", 0.3333, 0.1667, 0.5019], ["Ga", 0.5, 0.5, 0.5019], ["Ga", 0.6667, 0.8333, 0.5019], ["Ga", 0.5, 0.0, 0.5019], ["Ga", 0.6667, 0.3333, 0.5019], ["Ga", 0.8333, 0.6667, 0.5019], ["Ga", 0.8333, 0.1667, 0.5019], ["N", 0.1667, 0.6667, 0.4878], ["N", 0.3333, 1.0, 0.4878], ["N", 0.1667, 0.1667, 0.4878], ["N", 0.3333, 0.5, 0.4878], ["N", 0.5, 0.8333, 0.4878], ["N", 0.5, 0.3333, 0.4878], ["N", 0.6667, 0.6667, 0.4878], ["N", 0.8333, 1.0, 0.4878], ["N", 0.6667, 0.1667, 0.4878], ["N", 0.8333, 0.5, 0.4878], ["N", 0.0, 0.8333, 0.4878], ["N", 1.0, 0.3333, 0.4878], ["Ga", 0.1667, 0.6667, 0.4449], ["Ga", 0.3333, 1.0, 0.4449], ["Ga", 0.1667, 0.1667, 0.4449], ["Ga", 0.3333, 0.5, 0.4449], ["Ga", 0.5, 0.8333, 0.4449], ["Ga", 0.5, 0.3333, 0.4449], ["Ga", 0.6667, 0.6667, 0.4449], ["Ga", 0.8333, 1.0, 0.4449], ["Ga", 0.6667, 0.1667, 0.4449], ["Ga", 0.8333, 0.5, 0.4449], ["Ga", 0.0, 0.8333, 0.4449], ["Ga", 1.0, 0.3333, 0.4449], ["N", 0.0, 0.5, 0.4308], ["N", 0.1667, 0.8333, 0.4308], ["N", 0.0, 0.0, 0.4308], ["N", 0.1667, 0.3333, 0.4308], ["N", 0.3333, 0.6667, 0.4308], ["N", 0.3333, 0.1667, 0.4308], ["N", 0.5, 0.5, 0.4308], ["N", 0.6667, 0.8333, 0.4308], ["N", 0.5, 0.0, 0.4308], ["N", 0.6667, 0.3333, 0.4308], ["N", 0.8333, 0.6667, 0.4308], ["N", 0.8333, 0.1667, 0.4308], ["Ga", 0.0, 0.5, 0.3879], ["Ga", 0.1667, 0.8333, 0.3879], ["Ga", 0.0, 0.0, 0.3879], ["Ga", 0.1667, 0.3333, 0.3879], ["Ga", 0.3333, 0.6667, 0.3879], ["Ga", 0.3333, 0.1667, 0.3879], ["Ga", 0.5, 0.5, 0.3879], ["Ga", 0.6667, 0.8333, 0.3879], ["Ga", 0.5, 0.0, 0.3879], ["Ga", 0.6667, 0.3333, 0.3879], ["Ga", 0.8333, 0.6667, 0.3879], ["Ga", 0.8333, 0.1667, 0.3879], ["N", 0.1667, 0.6667, 0.3738], ["N", 0.3333, 1.0, 0.3738], ["N", 0.1667, 0.1667, 0.3738], ["N", 0.3333, 0.5, 0.3738], ["N", 0.5, 0.8333, 0.3738], ["N", 0.5, 0.3333, 0.3738], ["N", 0.6667, 0.6667, 0.3738], ["N", 0.8333, 1.0, 0.3738], ["N", 0.6667, 0.1667, 0.3738], ["N", 0.8333, 0.5, 0.3738], ["N", 0.0, 0.8333, 0.3738], ["N", 1.0, 0.3333, 0.3738], ["H", 0.3333, 1.0, 0.3514], ["H", 0.1667, 0.1667, 0.3514], ["H", 0.3333, 0.5, 0.3514], ["H", 0.5, 0.8333, 0.3514], ["H", 0.6667, 0.6667, 0.3514], ["H", 0.6667, 0.1667, 0.3514], ["H", 0.8333, 0.5, 0.3514], ["H", 0.0, 0.8333, 0.3514], ["H", 1.0, 0.3333, 0.3514], ["Ga", 0.9992, 0.503, 0.0014], ["Ga", 0.1662, 0.8356, 0.9986], ["Ga", 0.0022, 0.0066, 0.9994], ["Ga", 0.1669, 0.3394, 0.9995], ["Ga", 0.3377, 0.6695, 0.9993], ["Ga", 0.3353, 0.1707, 0.0002], ["Ga", 0.4994, 0.5012, 0.0013], ["Ga", 0.6705, 0.8425, 0.9976], ["Ga", 0.5033, 0.0038, 0.9999], ["Ga", 0.6673, 0.3359, 0.0016], ["Ga", 0.8321, 0.6688, 0.0003], ["Ga", 0.8338, 0.1712, 0.0013], ["N", 0.1702, 0.6707, 0.0132], ["N", 0.3333, 0.0005, 0.013], ["N", 0.1682, 0.1726, 0.0135], ["N", 0.3332, 0.502, 0.0146], ["N", 0.5028, 0.8369, 0.0134], ["N", 0.5019, 0.3367, 0.0153], ["N", 0.6666, 0.6728, 0.0128], ["N", 0.8355, 0.0048, 0.0144], ["N", 0.6678, 0.1698, 0.0152], ["N", 0.8332, 0.5033, 0.015], ["N", 0.0008, 0.8384, 0.0133], ["N", 0.0007, 0.337, 0.0146], ["Ga", 0.1682, 0.668, 0.0565], ["Ga", 0.3335, 1.0, 0.0563], ["Ga", 0.1667, 0.1676, 0.0565], ["Ga", 0.3329, 0.4999, 0.057], ["Ga", 0.5009, 0.8336, 0.0564], ["Ga", 0.5003, 0.3337, 0.0574], ["Ga", 0.6668, 0.6681, 0.0564], ["Ga", 0.8334, 0.0002, 0.0568], ["Ga", 0.6669, 0.1669, 0.0574], ["Ga", 0.8333, 0.5003, 0.0574], ["Ga", 0.0005, 0.8345, 0.0564], ["Ga", 0.0004, 0.3338, 0.0571], ["N", 0.0, 0.5, 0.0711], ["N", 0.1667, 0.8333, 0.0711], ["N", 0.0, 0.0, 0.0711], ["N", 0.1667, 0.3333, 0.0711], ["N", 0.3333, 0.6667, 0.0711], ["N", 0.3333, 0.1667, 0.0711], ["N", 0.5, 0.5, 0.0711], ["N", 0.6667, 0.8333, 0.0711], ["N", 0.5, 0.0, 0.0711], ["N", 0.6667, 0.3333, 0.0711], ["N", 0.8333, 0.6667, 0.0711], ["N", 0.8333, 0.1667, 0.0711], ["Ga", 0.0, 0.5, 0.114], ["Ga", 0.1667, 0.8333, 0.114], ["Ga", 0.0, 0.0, 0.114], ["Ga", 0.1667, 0.3333, 0.114], ["Ga", 0.3333, 0.6667, 0.114], ["Ga", 0.3333, 0.1667, 0.114], ["Ga", 0.5, 0.5, 0.114], ["Ga", 0.6667, 0.8333, 0.114], ["Ga", 0.5, 0.0, 0.114], ["Ga", 0.6667, 0.3333, 0.114], ["Ga", 0.8333, 0.6667, 0.114], ["Ga", 0.8333, 0.1667, 0.114], ["N", 0.1667, 0.6667, 0.1281], ["N", 0.3333, 1.0, 0.1281], ["N", 0.1667, 0.1667, 0.1281], ["N", 0.3333, 0.5, 0.1281], ["N", 0.5, 0.8333, 0.1281], ["N", 0.5, 0.3333, 0.1281], ["N", 0.6667, 0.6667, 0.1281], ["N", 0.8333, 1.0, 0.1281], ["N", 0.6667, 0.1667, 0.1281], ["N", 0.8333, 0.5, 0.1281], ["N", 0.0, 0.8333, 0.1281], ["N", 1.0, 0.3333, 0.1281], ["Ga", 0.1667, 0.6667, 0.171], ["Ga", 0.3333, 1.0, 0.171], ["Ga", 0.1667, 0.1667, 0.171], ["Ga", 0.3333, 0.5, 0.171], ["Ga", 0.5, 0.8333, 0.171], ["Ga", 0.5, 0.3333, 0.171], ["Ga", 0.6667, 0.6667, 0.171], ["Ga", 0.8333, 1.0, 0.171], ["Ga", 0.6667, 0.1667, 0.171], ["Ga", 0.8333, 0.5, 0.171], ["Ga", 0.0, 0.8333, 0.171], ["Ga", 1.0, 0.3333, 0.171], ["N", 0.0, 0.5, 0.1851], ["N", 0.1667, 0.8333, 0.1851], ["N", 0.0, 0.0, 0.1851], ["N", 0.1667, 0.3333, 0.1851], ["N", 0.3333, 0.6667, 0.1851], ["N", 0.3333, 0.1667, 0.1851], ["N", 0.5, 0.5, 0.1851], ["N", 0.6667, 0.8333, 0.1851], ["N", 0.5, 0.0, 0.1851], ["N", 0.6667, 0.3333, 0.1851], ["N", 0.8333, 0.6667, 0.1851], ["N", 0.8333, 0.1667, 0.1851], ["Ga", 0.0, 0.5, 0.228], ["Ga", 0.1667, 0.8333, 0.228], ["Ga", 0.0, 0.0, 0.228], ["Ga", 0.1667, 0.3333, 0.228], ["Ga", 0.3333, 0.6667, 0.228], ["Ga", 0.3333, 0.1667, 0.228], ["Ga", 0.5, 0.5, 0.228], ["Ga", 0.6667, 0.8333, 0.228], ["Ga", 0.5, 0.0, 0.228], ["Ga", 0.6667, 0.3333, 0.228], ["Ga", 0.8333, 0.6667, 0.228], ["Ga", 0.8333, 0.1667, 0.228], ["N", 0.1667, 0.6667, 0.2421], ["N", 0.3333, 1.0, 0.2421], ["N", 0.1667, 0.1667, 0.2421], ["N", 0.3333, 0.5, 0.2421], ["N", 0.5, 0.8333, 0.2421], ["N", 0.5, 0.3333, 0.2421], ["N", 0.6667, 0.6667, 0.2421], ["N", 0.8333, 1.0, 0.2421], ["N", 0.6667, 0.1667, 0.2421], ["N", 0.8333, 0.5, 0.2421], ["N", 0.0, 0.8333, 0.2421], ["N", 1.0, 0.3333, 0.2421], ["H", 0.3333, 1.0, 0.2645], ["H", 0.1667, 0.1667, 0.2645], ["H", 0.3333, 0.5, 0.2645], ["H", 0.5, 0.8333, 0.2645], ["H", 0.6667, 0.6667, 0.2645], ["H", 0.6667, 0.1667, 0.2645], ["H", 0.8333, 0.5, 0.2645], ["H", 0.0, 0.8333, 0.2645], ["H", 1.0, 0.3333, 0.2645], ["O", 0.8473, 0.9392, 0.9008], ["O", 0.5295, 0.9947, 0.8188], ["Ta", 0.492, 0.3227, 0.9353], ["Ta", 0.3744, 0.534, 0.9333], ["Hf", 0.3212, 0.449, 0.8243], ["Hf", 0.5105, 0.8446, 0.7252], ["O", 0.9996, 0.0362, 0.9592], ["Hf", 0.8348, 0.4962, 0.6795], ["O", 0.9178, 0.9071, 0.8429], ["O", 0.0571, 0.5811, 0.9113], ["O", 0.7002, 0.7155, 0.8657], ["Ta", 0.3244, 0.0101, 0.6842], ["O", 0.8329, 0.1039, 0.8515], ["O", 0.2135, 0.4953, 0.9084], ["O", 0.0007, 0.2794, 0.7472], ["O", 0.8412, 0.318, 0.6969], ["O", 0.9, 0.0715, 0.7842], ["O", 0.3182, 0.6157, 0.8436], ["O", 0.0035, 0.6162, 0.8501], ["O", 0.5214, 0.1866, 0.9138], ["Ta", 0.8438, 0.972, 0.6789], ["O", 0.4824, 0.4797, 0.9609], ["O", 0.8391, 0.6326, 0.7462], ["O", 0.9774, 0.1169, 0.7056], ["O", 0.6174, 0.9731, 0.7604], ["O", 0.5096, 0.1242, 0.7039], ["O", 0.8744, 0.6901, 0.8118], ["O", 0.9851, 0.2223, 0.913], ["O", 0.6916, 0.817, 0.6556], ["O", 0.0132, 0.5471, 0.6535], ["Hf", 0.0534, 0.3372, 0.6981], ["O", 0.423, 0.4066, 0.8517], ["O", 0.0102, 0.508, 0.7944], ["Hf", 0.144, 0.5936, 0.8723], ["O", 0.1612, 0.3805, 0.9594], ["O", 0.5634, 0.8594, 0.8656], ["Hf", 0.6454, 0.5412, 0.7678], ["O", 0.4935, 0.4422, 0.7381], ["O", 0.1193, 0.7486, 0.7526], ["O", 0.9809, 0.9999, 0.6531], ["O", 0.3474, 0.8388, 0.7], ["O", 0.325, 0.1368, 0.6574], ["O", 0.7136, 0.0805, 0.9062], ["Ta", 0.6667, 0.1519, 0.6807], ["O", 0.3546, 0.192, 0.961], ["Ta", 0.1859, 0.6785, 0.6788], ["O", 0.0266, 0.3885, 0.8647], ["O", 0.9877, 0.9139, 0.7598], ["O", 0.8407, 0.1889, 0.9599], ["O", 0.7954, 0.6305, 0.6538], ["O", 0.2144, 0.4854, 0.775], ["O", 0.1758, 0.9651, 0.7097], ["O", 0.3581, 0.7212, 0.7519], ["O", 0.2827, 0.7708, 0.8059], ["O", 0.6879, 0.5161, 0.7006], ["Hf", 0.891, 0.7172, 0.8593], ["O", 0.3016, 0.6506, 0.6544], ["O", 0.2416, 0.3883, 0.7152], ["Ta", 0.9879, 0.6804, 0.937], ["O", 0.2866, 0.8152, 0.868], ["O", 0.1286, 0.5419, 0.7075], ["Ta", 0.8606, 0.0349, 0.9366], ["O", 0.2198, 0.2163, 0.7613], ["Ta", 0.0374, 0.399, 0.9317], ["Hf", 0.8566, 0.8528, 0.798], ["O", 0.9611, 0.7522, 0.9017], ["Hf", 0.5684, 0.5188, 0.8813], ["Ta", 0.195, 0.6577, 0.7748], ["O", 0.3712, 0.6617, 0.9599], ["O", 0.5113, 0.0304, 0.6545], ["Ta", 0.6453, 0.641, 0.6818], ["O", 0.0029, 0.6824, 0.6964], ["O", 0.7015, 0.8887, 0.8171], ["Hf", 0.8209, 0.4621, 0.8223], ["O", 0.7136, 0.8948, 0.9584], ["O", 0.6967, 0.3198, 0.6546], ["O", 0.6521, 0.3193, 0.9611], ["O", 0.1371, 0.8151, 0.958], ["O", 0.7314, 0.5194, 0.8549], ["O", 0.8451, 0.8269, 0.7023], ["O", 0.9922, 0.5088, 0.9608], ["Ta", 0.3208, 0.4051, 0.7517], ["O", 0.8404, 0.6556, 0.9604], ["Ta", 0.9915, 0.7805, 0.73], ["Ta", 0.4123, 0.8247, 0.8416], ["O", 0.65, 0.4708, 0.914], ["Ta", 0.7597, 0.9135, 0.864], ["Ta", 0.6574, 0.1713, 0.9354], ["O", 0.5069, 0.5264, 0.6561], ["Ta", 0.6925, 0.0382, 0.797], ["O", 0.6947, 0.7352, 0.774], ["O", 0.543, 0.0275, 0.9604], ["O", 0.1317, 0.2978, 0.8169], ["O", 0.8393, 0.3405, 0.9151], ["O", 0.5055, 0.6393, 0.9062], ["O", 0.6792, 0.4185, 0.7926], ["Hf", 0.0049, 0.3201, 0.7899], ["O", 0.4427, 0.487, 0.7893], ["O", 0.7555, 0.3026, 0.8525], ["O", 0.6824, 0.002, 0.7007], ["O", 0.554, 0.7054, 0.7086], ["Hf", 0.0234, 0.1064, 0.7481], ["O", 0.1103, 0.3307, 0.6582], ["O", 0.2065, 0.8503, 0.6559], ["Ta", 0.8486, 0.2487, 0.8775], ["O", 0.3814, 0.3692, 0.911], ["O", 0.8003, 0.1153, 0.6547], ["O", 0.7971, 0.2379, 0.7987]]}, "structure_after_r2scan": {"lattice_angstrom": [[9.567, 5.524, 0.0], [-9.567, 5.524, 0.0], [0.0, 0.0, 45.555]], "sites_fractional": [["Ga", 0.0007, 0.5021, 0.6146], ["Ga", 0.1704, 0.8347, 0.6155], ["Ga", 0.0002, 0.9997, 0.6137], ["Ga", 0.1591, 0.332, 0.6201], ["Ga", 0.3316, 0.6628, 0.6147], ["Ga", 0.3316, 0.1645, 0.6176], ["Ga", 0.498, 0.4994, 0.6164], ["Ga", 0.667, 0.83, 0.6145], ["Ga", 0.4999, 0.0011, 0.6152], ["Ga", 0.6677, 0.3307, 0.6157], ["Ga", 0.8293, 0.6628, 0.6154], ["Ga", 0.8308, 0.1621, 0.6148], ["N", 0.1677, 0.6681, 0.6008], ["N", 0.3336, 0.0014, 0.6014], ["N", 0.1681, 0.1703, 0.6032], ["N", 0.3284, 0.4937, 0.6028], ["N", 0.4997, 0.8323, 0.6026], ["N", 0.4993, 0.3316, 0.6036], ["N", 0.6643, 0.6635, 0.6008], ["N", 0.8317, 0.9971, 0.6004], ["N", 0.6664, 0.1653, 0.6009], ["N", 0.832, 0.4981, 0.6012], ["N", 0.0003, 0.8302, 0.6026], ["N", 0.9965, 0.3321, 0.6023], ["Ga", 0.1668, 0.6671, 0.5585], ["Ga", 0.3334, 0.0006, 0.5589], ["Ga", 0.1679, 0.1687, 0.5598], ["Ga", 0.3321, 0.4981, 0.5596], ["Ga", 0.5, 0.8334, 0.5591], ["Ga", 0.4998, 0.333, 0.5598], ["Ga", 0.6663, 0.666, 0.5586], ["Ga", 0.8329, 0.9997, 0.5582], ["Ga", 0.6669, 0.1668, 0.5586], ["Ga", 0.8331, 0.4996, 0.5588], ["Ga", 0.0001, 0.8324, 0.5591], ["Ga", 0.0001, 0.3331, 0.5593], ["N", 0.0, 0.5, 0.5448], ["N", 0.1667, 0.8333, 0.5448], ["N", 0.0, 0.0, 0.5448], ["N", 0.1667, 0.3333, 0.5448], ["N", 0.3333, 0.6667, 0.5448], ["N", 0.3333, 0.1667, 0.5448], ["N", 0.5, 0.5, 0.5448], ["N", 0.6667, 0.8333, 0.5448], ["N", 0.5, 0.0, 0.5448], ["N", 0.6667, 0.3333, 0.5448], ["N", 0.8333, 0.6667, 0.5448], ["N", 0.8333, 0.1667, 0.5448], ["Ga", 0.0, 0.5, 0.5019], ["Ga", 0.1667, 0.8333, 0.5019], ["Ga", 0.0, 0.0, 0.5019], ["Ga", 0.1667, 0.3333, 0.5019], ["Ga", 0.3333, 0.6667, 0.5019], ["Ga", 0.3333, 0.1667, 0.5019], ["Ga", 0.5, 0.5, 0.5019], ["Ga", 0.6667, 0.8333, 0.5019], ["Ga", 0.5, 0.0, 0.5019], ["Ga", 0.6667, 0.3333, 0.5019], ["Ga", 0.8333, 0.6667, 0.5019], ["Ga", 0.8333, 0.1667, 0.5019], ["N", 0.1667, 0.6667, 0.4878], ["N", 0.3333, 1.0, 0.4878], ["N", 0.1667, 0.1667, 0.4878], ["N", 0.3333, 0.5, 0.4878], ["N", 0.5, 0.8333, 0.4878], ["N", 0.5, 0.3333, 0.4878], ["N", 0.6667, 0.6667, 0.4878], ["N", 0.8333, 1.0, 0.4878], ["N", 0.6667, 0.1667, 0.4878], ["N", 0.8333, 0.5, 0.4878], ["N", 0.0, 0.8333, 0.4878], ["N", 1.0, 0.3333, 0.4878], ["Ga", 0.1667, 0.6667, 0.4449], ["Ga", 0.3333, 1.0, 0.4449], ["Ga", 0.1667, 0.1667, 0.4449], ["Ga", 0.3333, 0.5, 0.4449], ["Ga", 0.5, 0.8333, 0.4449], ["Ga", 0.5, 0.3333, 0.4449], ["Ga", 0.6667, 0.6667, 0.4449], ["Ga", 0.8333, 1.0, 0.4449], ["Ga", 0.6667, 0.1667, 0.4449], ["Ga", 0.8333, 0.5, 0.4449], ["Ga", 0.0, 0.8333, 0.4449], ["Ga", 1.0, 0.3333, 0.4449], ["N", 0.0, 0.5, 0.4308], ["N", 0.1667, 0.8333, 0.4308], ["N", 0.0, 0.0, 0.4308], ["N", 0.1667, 0.3333, 0.4308], ["N", 0.3333, 0.6667, 0.4308], ["N", 0.3333, 0.1667, 0.4308], ["N", 0.5, 0.5, 0.4308], ["N", 0.6667, 0.8333, 0.4308], ["N", 0.5, 0.0, 0.4308], ["N", 0.6667, 0.3333, 0.4308], ["N", 0.8333, 0.6667, 0.4308], ["N", 0.8333, 0.1667, 0.4308], ["Ga", 0.0, 0.5, 0.3879], ["Ga", 0.1667, 0.8333, 0.3879], ["Ga", 0.0, 0.0, 0.3879], ["Ga", 0.1667, 0.3333, 0.3879], ["Ga", 0.3333, 0.6667, 0.3879], ["Ga", 0.3333, 0.1667, 0.3879], ["Ga", 0.5, 0.5, 0.3879], ["Ga", 0.6667, 0.8333, 0.3879], ["Ga", 0.5, 0.0, 0.3879], ["Ga", 0.6667, 0.3333, 0.3879], ["Ga", 0.8333, 0.6667, 0.3879], ["Ga", 0.8333, 0.1667, 0.3879], ["N", 0.1667, 0.6667, 0.3738], ["N", 0.3333, 1.0, 0.3738], ["N", 0.1667, 0.1667, 0.3738], ["N", 0.3333, 0.5, 0.3738], ["N", 0.5, 0.8333, 0.3738], ["N", 0.5, 0.3333, 0.3738], ["N", 0.6667, 0.6667, 0.3738], ["N", 0.8333, 1.0, 0.3738], ["N", 0.6667, 0.1667, 0.3738], ["N", 0.8333, 0.5, 0.3738], ["N", 0.0, 0.8333, 0.3738], ["N", 1.0, 0.3333, 0.3738], ["H", 0.3333, 1.0, 0.3514], ["H", 0.1667, 0.1667, 0.3514], ["H", 0.3333, 0.5, 0.3514], ["H", 0.5, 0.8333, 0.3514], ["H", 0.6667, 0.6667, 0.3514], ["H", 0.6667, 0.1667, 0.3514], ["H", 0.8333, 0.5, 0.3514], ["H", 0.0, 0.8333, 0.3514], ["H", 1.0, 0.3333, 0.3514], ["Ga", 0.999, 0.5007, 0.0015], ["Ga", 0.1662, 0.8331, 0.9987], ["Ga", 0.0024, 0.0049, 0.9998], ["Ga", 0.1665, 0.3374, 0.9998], ["Ga", 0.3383, 0.6669, 0.999], ["Ga", 0.3346, 0.168, 0.0006], ["Ga", 0.4991, 0.4984, 0.0011], ["Ga", 0.6705, 0.8403, 0.9978], ["Ga", 0.5027, 0.0013, 0.0003], ["Ga", 0.6668, 0.3335, 0.0014], ["Ga", 0.8328, 0.6671, 0.0001], ["Ga", 0.8338, 0.1691, 0.0014], ["N", 0.1706, 0.6683, 0.0131], ["N", 0.3328, 0.998, 0.0132], ["N", 0.1683, 0.1711, 0.0137], ["N", 0.3337, 0.5, 0.0146], ["N", 0.5028, 0.8343, 0.0135], ["N", 0.5017, 0.3344, 0.0153], ["N", 0.6667, 0.6704, 0.0126], ["N", 0.8356, 0.0031, 0.0145], ["N", 0.6679, 0.168, 0.0152], ["N", 0.8327, 0.5013, 0.0148], ["N", 0.0012, 0.8366, 0.0133], ["N", 0.0002, 0.3351, 0.0147], ["Ga", 0.168, 0.6674, 0.0564], ["Ga", 0.3332, 0.9994, 0.0565], ["Ga", 0.1668, 0.1676, 0.0566], ["Ga", 0.3331, 0.5, 0.057], ["Ga", 0.5007, 0.8333, 0.0564], ["Ga", 0.5003, 0.3335, 0.0574], ["Ga", 0.6667, 0.6678, 0.0562], ["Ga", 0.8334, 0.0, 0.0569], ["Ga", 0.6669, 0.1668, 0.0574], ["Ga", 0.833, 0.5, 0.0573], ["Ga", 0.0004, 0.8341, 0.0564], ["Ga", 0.0002, 0.3334, 0.0572], ["N", 0.0, 0.5, 0.0711], ["N", 0.1667, 0.8333, 0.0711], ["N", 0.0, 0.0, 0.0711], ["N", 0.1667, 0.3333, 0.0711], ["N", 0.3333, 0.6667, 0.0711], ["N", 0.3333, 0.1667, 0.0711], ["N", 0.5, 0.5, 0.0711], ["N", 0.6667, 0.8333, 0.0711], ["N", 0.5, 0.0, 0.0711], ["N", 0.6667, 0.3333, 0.0711], ["N", 0.8333, 0.6667, 0.0711], ["N", 0.8333, 0.1667, 0.0711], ["Ga", 0.0, 0.5, 0.114], ["Ga", 0.1667, 0.8333, 0.114], ["Ga", 0.0, 0.0, 0.114], ["Ga", 0.1667, 0.3333, 0.114], ["Ga", 0.3333, 0.6667, 0.114], ["Ga", 0.3333, 0.1667, 0.114], ["Ga", 0.5, 0.5, 0.114], ["Ga", 0.6667, 0.8333, 0.114], ["Ga", 0.5, 0.0, 0.114], ["Ga", 0.6667, 0.3333, 0.114], ["Ga", 0.8333, 0.6667, 0.114], ["Ga", 0.8333, 0.1667, 0.114], ["N", 0.1667, 0.6667, 0.1281], ["N", 0.3333, 1.0, 0.1281], ["N", 0.1667, 0.1667, 0.1281], ["N", 0.3333, 0.5, 0.1281], ["N", 0.5, 0.8333, 0.1281], ["N", 0.5, 0.3333, 0.1281], ["N", 0.6667, 0.6667, 0.1281], ["N", 0.8333, 1.0, 0.1281], ["N", 0.6667, 0.1667, 0.1281], ["N", 0.8333, 0.5, 0.1281], ["N", 0.0, 0.8333, 0.1281], ["N", 1.0, 0.3333, 0.1281], ["Ga", 0.1667, 0.6667, 0.171], ["Ga", 0.3333, 1.0, 0.171], ["Ga", 0.1667, 0.1667, 0.171], ["Ga", 0.3333, 0.5, 0.171], ["Ga", 0.5, 0.8333, 0.171], ["Ga", 0.5, 0.3333, 0.171], ["Ga", 0.6667, 0.6667, 0.171], ["Ga", 0.8333, 1.0, 0.171], ["Ga", 0.6667, 0.1667, 0.171], ["Ga", 0.8333, 0.5, 0.171], ["Ga", 0.0, 0.8333, 0.171], ["Ga", 1.0, 0.3333, 0.171], ["N", 0.0, 0.5, 0.1851], ["N", 0.1667, 0.8333, 0.1851], ["N", 0.0, 0.0, 0.1851], ["N", 0.1667, 0.3333, 0.1851], ["N", 0.3333, 0.6667, 0.1851], ["N", 0.3333, 0.1667, 0.1851], ["N", 0.5, 0.5, 0.1851], ["N", 0.6667, 0.8333, 0.1851], ["N", 0.5, 0.0, 0.1851], ["N", 0.6667, 0.3333, 0.1851], ["N", 0.8333, 0.6667, 0.1851], ["N", 0.8333, 0.1667, 0.1851], ["Ga", 0.0, 0.5, 0.228], ["Ga", 0.1667, 0.8333, 0.228], ["Ga", 0.0, 0.0, 0.228], ["Ga", 0.1667, 0.3333, 0.228], ["Ga", 0.3333, 0.6667, 0.228], ["Ga", 0.3333, 0.1667, 0.228], ["Ga", 0.5, 0.5, 0.228], ["Ga", 0.6667, 0.8333, 0.228], ["Ga", 0.5, 0.0, 0.228], ["Ga", 0.6667, 0.3333, 0.228], ["Ga", 0.8333, 0.6667, 0.228], ["Ga", 0.8333, 0.1667, 0.228], ["N", 0.1667, 0.6667, 0.2421], ["N", 0.3333, 1.0, 0.2421], ["N", 0.1667, 0.1667, 0.2421], ["N", 0.3333, 0.5, 0.2421], ["N", 0.5, 0.8333, 0.2421], ["N", 0.5, 0.3333, 0.2421], ["N", 0.6667, 0.6667, 0.2421], ["N", 0.8333, 1.0, 0.2421], ["N", 0.6667, 0.1667, 0.2421], ["N", 0.8333, 0.5, 0.2421], ["N", 0.0, 0.8333, 0.2421], ["N", 1.0, 0.3333, 0.2421], ["H", 0.3333, 1.0, 0.2645], ["H", 0.1667, 0.1667, 0.2645], ["H", 0.3333, 0.5, 0.2645], ["H", 0.5, 0.8333, 0.2645], ["H", 0.6667, 0.6667, 0.2645], ["H", 0.6667, 0.1667, 0.2645], ["H", 0.8333, 0.5, 0.2645], ["H", 0.0, 0.8333, 0.2645], ["H", 1.0, 0.3333, 0.2645], ["O", 0.8563, 0.9393, 0.9006], ["O", 0.534, 0.9809, 0.8213], ["Ta", 0.485, 0.309, 0.9351], ["Ta", 0.3733, 0.525, 0.9331], ["Hf", 0.3292, 0.4353, 0.8227], ["Hf", 0.5084, 0.8373, 0.7262], ["O", 0.9998, 0.0334, 0.9596], ["Hf", 0.8376, 0.5, 0.6816], ["O", 0.9202, 0.8948, 0.8421], ["O", 0.0541, 0.5676, 0.9109], ["O", 0.7127, 0.7072, 0.8691], ["Ta", 0.33, 0.0102, 0.6842], ["O", 0.8214, 0.0884, 0.8505], ["O", 0.2108, 0.4836, 0.9084], ["O", 0.0055, 0.2695, 0.7488], ["O", 0.8407, 0.3176, 0.6983], ["O", 0.8976, 0.0529, 0.7849], ["O", 0.3244, 0.5971, 0.8445], ["O", 0.0077, 0.6031, 0.8503], ["O", 0.5163, 0.1738, 0.914], ["Ta", 0.8393, 0.9718, 0.6784], ["O", 0.4781, 0.4682, 0.9609], ["O", 0.8642, 0.6168, 0.7462], ["O", 0.9724, 0.1134, 0.7055], ["O", 0.6173, 0.9598, 0.7619], ["O", 0.511, 0.1245, 0.7047], ["O", 0.8851, 0.6803, 0.8122], ["O", 0.9829, 0.2147, 0.9131], ["O", 0.6845, 0.8154, 0.6552], ["O", 0.0114, 0.5442, 0.6544], ["Hf", 0.0617, 0.3354, 0.6994], ["O", 0.4324, 0.3987, 0.8507], ["O", 0.0177, 0.4938, 0.7954], ["Hf", 0.1463, 0.577, 0.8725], ["O", 0.1571, 0.3744, 0.9599], ["O", 0.5707, 0.8417, 0.8671], ["Hf", 0.6558, 0.5156, 0.7604], ["O", 0.4811, 0.3834, 0.7372], ["O", 0.1427, 0.7459, 0.7553], ["O", 0.9784, 0.9973, 0.6532], ["O", 0.348, 0.8342, 0.7008], ["O", 0.3231, 0.1351, 0.6581], ["O", 0.7118, 0.0711, 0.9069], ["Ta", 0.6695, 0.154, 0.6817], ["O", 0.3503, 0.1798, 0.9613], ["Ta", 0.1883, 0.6755, 0.6791], ["O", 0.021, 0.3725, 0.8643], ["O", 0.9807, 0.8951, 0.7588], ["O", 0.8401, 0.1841, 0.9599], ["O", 0.7959, 0.6272, 0.6551], ["O", 0.2228, 0.4665, 0.7776], ["O", 0.1832, 0.9585, 0.7111], ["O", 0.3628, 0.7017, 0.752], ["O", 0.2948, 0.7517, 0.807], ["O", 0.6918, 0.5253, 0.7045], ["Hf", 0.9, 0.7078, 0.8593], ["O", 0.302, 0.6465, 0.6545], ["O", 0.2462, 0.3839, 0.7163], ["Ta", 0.9892, 0.6713, 0.9372], ["O", 0.2915, 0.7959, 0.8694], ["O", 0.1309, 0.539, 0.7081], ["Ta", 0.8605, 0.0287, 0.9366], ["O", 0.2072, 0.1862, 0.7609], ["Ta", 0.0326, 0.3895, 0.9318], ["Hf", 0.8492, 0.828, 0.797], ["O", 0.9684, 0.7449, 0.9016], ["Hf", 0.5725, 0.5089, 0.8814], ["Ta", 0.2054, 0.6375, 0.7767], ["O", 0.3712, 0.6535, 0.9597], ["O", 0.5092, 0.0313, 0.6553], ["Ta", 0.6461, 0.6444, 0.6825], ["O", 0.0111, 0.6856, 0.6966], ["O", 0.6966, 0.8639, 0.8166], ["Hf", 0.824, 0.4531, 0.8218], ["O", 0.7137, 0.8893, 0.9585], ["O", 0.6983, 0.3232, 0.656], ["O", 0.6487, 0.31, 0.9611], ["O", 0.1389, 0.8053, 0.9581], ["O", 0.7365, 0.5115, 0.8545], ["O", 0.8269, 0.8235, 0.7011], ["O", 0.987, 0.5002, 0.961], ["Ta", 0.3231, 0.3746, 0.752], ["O", 0.8429, 0.6536, 0.9601], ["Ta", 0.0196, 0.7748, 0.7333], ["Ta", 0.42, 0.8071, 0.8434], ["O", 0.647, 0.4578, 0.9146], ["Ta", 0.7688, 0.9019, 0.8637], ["Ta", 0.6541, 0.1615, 0.9357], ["O", 0.51, 0.5243, 0.6565], ["Ta", 0.6941, 0.0239, 0.7989], ["O", 0.6951, 0.702, 0.7718], ["O", 0.5415, 0.0191, 0.961], ["O", 0.1372, 0.283, 0.8191], ["O", 0.8347, 0.3304, 0.9146], ["O", 0.5062, 0.6276, 0.9064], ["O", 0.6908, 0.4131, 0.7902], ["Hf", 0.0094, 0.3039, 0.792], ["O", 0.4481, 0.4635, 0.7867], ["O", 0.75, 0.2909, 0.8525], ["O", 0.6786, 0.9988, 0.701], ["O", 0.5455, 0.6945, 0.7092], ["Hf", 0.0117, 0.0885, 0.7478], ["O", 0.1121, 0.329, 0.659], ["O", 0.2108, 0.8482, 0.6562], ["Ta", 0.8424, 0.2362, 0.8771], ["O", 0.377, 0.3575, 0.9109], ["O", 0.7967, 0.1157, 0.6547], ["O", 0.8011, 0.2238, 0.7999]]}, "definitions": "The barrier for holes is the channel's valence edge less the insulator's, and that for electrons is the insulator's conduction edge less the channel's. By our own rule, the glass's valence edge passes over one filled level for every 20 anions, which in oxides usually puts it 0.2 to 0.7 eV under the highest, and with nitrogen can put it further. Its conduction edge passes over up to as many empty levels that are spread over fewer than ten atoms.", "run_times": ["r²SCAN and HSE06 on the channel's crystal (4 atoms): 11 s on 16 vCPUs (Intel Xeon).", "melt, quench and vibrations of the glass with PET-MAD, 6 runs (99 atoms): 2,014 to 2,420 s each on 4 vCPUs (AMD EPYC).", "r²SCAN relaxation of the glass in the DFT code, 6 runs (99 atoms): 110 to 450 s each on 16 vCPUs (AMD EPYC, Intel Xeon).", "levels of the glass in the DFT code, once with HSE06 and twice with dielectric-dependent PBE0, 6 runs (99 atoms): 310 to 580 s each on 16 vCPUs (AMD EPYC, Intel Xeon).", "melt and quench of the insulator on the channel with PET-MAD, 10 runs (276 atoms): 1,112 to 1,823 s each on 16 vCPUs (AMD EPYC, Intel Xeon).", "r²SCAN relaxation of the stack in the DFT code, 10 runs (366 atoms): 374 to 1,353 s each on 16 vCPUs (AMD EPYC, Intel Xeon)."]}